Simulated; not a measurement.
{"formula": "TlCuInF6", "space_group": "Imma", "property": "orbital make-up of the electronic states", "method": {"name": "r²SCAN+U (U = 3 eV on Cu), with Löwdin's projections of the states", "program": "our DFT code", "known_error": "In our tests on eleven compounds of Cr to Ni, VASP's U, which acts on other orbitals than our DFT code's, gave the d states 1 to 9 points more of the valence edge, in one made the lowest empty state another band's, and moved the d states' centre up by up to 0.4 eV and the anion's p down by up to 0.6 in the five where those were compared, while another choice of orbitals often changes a share by 10 to 60% of itself."}, "notes": ["Our DFT code projects the states on free atoms' orbitals, made orthogonal by Löwdin's method, and our own script averages over energy, so counts and shares are approximate.", "A shell's centre is the mean energy of the middle 80% of its filled states, over all its element's atoms, and its marks are the means around their 10% and 90% points. Its count includes its share of the bonds, so a formally empty shell has one too.", "What a shell has below the lowest energy that is counted, as in the 2s bands of N, O and F, is left out, so its count can be short.", "Energies are from the valence-band top, and states are counted down to −12 eV, or −17 for Tl 6s and In 5s. A shell may have gaps between its marks, so its centre is a mean and needn't be a level. Weight in a distant band can pull a mark far out, and the centre too.", "The U lowers the filled states of the shell that it acts on and raises the empty ones, so these figures depend on its size.", "The shares of the highest filled and the lowest empty state are means over any states that are degenerate with them. Those within 0.3 eV can differ, since a flatter band nearby can outweigh that state.", "The rest of the states lies in shells that aren't named, such as most elements' outer s, or in no orbital, as between the atoms. Most metals' empty p shells aren't projected on, so their neighbours' counts and shares take in part of that weight.", "These states are calculated without spin–orbit coupling, which would split In 5p and Tl 6p.", "The remaining notes are on the crystal's structure and ground state.", "In our tests on five chlorides and bromides, the gap in r²SCAN with a U was up to 1.5 eV too narrow. We have tested no fluoride, whose gap may be several eV too narrow.", "r²SCAN+U can choose the wrong magnetic order, or give one to a crystal that really has none.", "Where Cu is beyond divalent, the gap and the moments can be false: r²SCAN with a U gave both to LaCuO₃, whose films are paramagnetic metals (Wang et al., arXiv:2504.07369, 2025)."], "caution": "The crystal's structure or ground state is in some doubt; see the notes after the results.", "structure": {"cell": {"a": 7.165, "b": 7.788, "c": 11.071}, "sites": [["Tl", "4e", 0, 0.25, 0.5366], ["Cu", "4c", 0.25, 0.25, 0.25], ["In", "4a", 0, 0, 0], ["F", "4e", 0, 0.25, 0.2955], ["F", "4e", 0, 0.25, 0.9278], ["F", "16j", 0.2165, 0.0673, 0.1142]], "relaxed_in": "r²SCAN+U (U = 3 eV on Cu)", "starting_structure": "a calculated one from the Alexandria database"}, "values": {"filled_shells": {"Tl 6s": {"electrons_per_atom": 1.9, "centre_eV": -2.37, "lower_mark_eV": -4.6, "upper_mark_eV": -1.1}, "Tl 6p": {"electrons_per_atom": 0.3, "centre_eV": -2.82, "lower_mark_eV": -4.7, "upper_mark_eV": -1.2}, "Cu 3d": {"electrons_per_atom": 9.1, "centre_eV": -2.91, "lower_mark_eV": -5.3, "upper_mark_eV": -0.8}, "In 5s": {"electrons_per_atom": 0.4, "centre_eV": -5.58, "lower_mark_eV": -6.0, "upper_mark_eV": -3.6}, "In 5p": {"electrons_per_atom": 0.5, "centre_eV": -3.89, "lower_mark_eV": -5.0, "upper_mark_eV": -2.4}, "F 2p": {"electrons_per_atom": 5.6, "centre_eV": -2.96, "lower_mark_eV": -5.1, "upper_mark_eV": -1.6}}, "shares_within_0.3_eV_of_the_valence_band_top_percent": {"Cu 3d": 56, "F 2p": 40, "Tl 6s": 1, "the rest": 2}, "shares_within_0.3_eV_of_the_conduction_band_bottom_percent": {"Cu 3d": 79, "F 2p": 15, "Tl 6p": 1, "In 5s": 1, "the rest": 4}, "shares_of_the_highest_filled_state_percent": {"Cu 3d": 52, "F 2p": 46, "the rest": 2}, "shares_of_the_lowest_empty_state_percent": {"Cu 3d": 75, "F 2p": 12, "Tl 6p": 4, "In 5s": 3, "the rest": 6}}, "ground_state": {"method": "r²SCAN+U", "program": "our DFT code", "energy_above_hull_meV_per_atom": 29, "magnetic_order": "antiferromagnetic"}, "notes_on_the_results": {"notes": ["The remaining notes are on the crystal's structure and ground state.", "The electrons with a U may settle in several states, and this is the lowest that a search found in this cell."]}, "run_times": {"this_property": ["Our DFT code, r²SCAN+U single point with density of states (18 atoms, 5×5×5 k-mesh, 11×11×11 k-mesh for the density of states, spin-polarised): 3.8 min on 16 vCPUs (Intel Xeon)."]}}